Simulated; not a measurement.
{"formula": "CH3N5OZn", "space_group": "Pbcm", "property": "surface energy and band edges", "of": {"face": "(1 0 0)", "termination": "H, with O at 0.96 Å beneath it as cut"}, "method": {"name": "r²SCAN+rVV10 on a slab, with HSE06 for the band edges that are marked so", "program": "dft", "known_error": "In our tests on ten faces, ionisation energies were on average 0.4 eV off in HSE06 and 0.8 in r²SCAN, and up to 1.1 and 1.7 too low (MgO), and seven faces' affinities 0.3 and 0.4 eV off on average, and up to 0.9 and 1.2; the surface energy is untested."}, "notes": ["Layers, chains or molecules can stay where the learned potential left them, with forces under the limit, so the outer atoms' moves are unsure.", "The cut isn't flat, but goes round some atoms.", "The cut breaks only hydrogen bonds, 5.9 H···N (2.13 Å) per nm², for the two new faces together.", "The slab is bare and stoichiometric. A learned potential (PET-OMat) chose its cut and starting positions, from which r²SCAN+rVV10 relaxed it, with its middle held. A reconstruction may have been missed.", "The remaining notes are on the crystal's structure and ground state.", "The gap in r²SCAN+rVV10 is typically 20 to 30% too narrow, by our tests."], "values": {"surface_energy_J_per_m2": 0.26, "cleavage_energy_meV_per_A2": 32.5, "ionisation_energy_eV": 5.09, "electron_affinity_eV": 1.29, "ionisation_energy_hse06_eV": 5.62, "electron_affinity_hse06_eV": 0.72, "gap_at_face_eV": 3.8, "tensile_surface_stress_averaged_over_directions_N_per_m": 0.3, "outer_atoms_move_out_from_slab_middle_A": {"H": 0.04}}, "structure": {"cell": {"a": 6.252, "b": 10.347, "c": 6.512}, "sites": [["Zn", "4d", 0.25, 0.2135, 0.25], ["C", "4d", 0.0489, 0.4753, 0.25], ["O", "4c", 0.4008, 0.25, 0], ["N", "4d", 0.0192, 0.3467, 0.25], ["N", "4d", 0.1441, 0.0333, 0.25], ["N", "4d", 0.1959, 0.828, 0.25], ["N", "4d", 0.2372, 0.5357, 0.25], ["N", "4d", 0.2912, 0.9378, 0.25], ["H", "4c", 0.5545, 0.25, 0], ["H", "4d", 0.2415, 0.6337, 0.25], ["H", "4d", 0.3769, 0.4854, 0.25]], "relaxed_in": "r²SCAN+rVV10", "starting_structure": "a measured one from the Crystallography Open Database", "slab": {"atoms": 132, "thickness_A": 18.8, "surface_cell": {"a": 6.51, "b": 10.35, "gamma": 90.0}}}, "ground_state": {"method": "r²SCAN+rVV10", "program": "dft", "energy_above_hull_meV_per_atom": 152, "magnetic_order": "none"}, "run_times": {"this_property": ["The learned potential PET-OMat, first guess at the structure, which DFT may not use (44 atoms): 12 s on 4 vCPUs (Intel Xeon).", "The learned potential PET-OMat, screening and relaxations of candidate slabs, 5 runs: from 19 s (at most 128 atoms) to 28 min (at most 200 atoms, 8 faces) on 16 vCPUs (Intel Xeon), summing to 54 min.", "r²SCAN+rVV10 relaxation in a fixed cell, 5 runs (cell with vacuum): from 17 s (88 atoms, 6 k-points, 6 steps) to 2.4 min (220 atoms, 4 k-points, 10 steps) on 16 vCPUs, summing to 5.5 min.", "r²SCAN+rVV10 single point, 9 runs: from 5 s (44 atoms, 48 k-points) to 43 s (132 atoms, 6 k-points, cell with vacuum) on 16 vCPUs, summing to 2.8 min.", "r²SCAN+rVV10 single point with band energies, 2 runs (bands at 14 k-points, cell with vacuum): 43 s (132 atoms, 8 k-points) and 1.7 min (220 atoms, 6 k-points) on 16 vCPUs (AMD EPYC).", "r²SCAN+rVV10 single point with band energies, 2 runs (44 atoms, 18 k-points, bands at 1 k-point): 17 to 18 s each on 4 vCPUs (Intel Xeon).", "HSE06 single point with band energies (44 atoms, 18 k-points, bands at 1 k-point): 21 s on 16 vCPUs (AMD EPYC).", "HSE06 single point (88 atoms, 4 k-points, cell with vacuum): 53 s on 16 vCPUs (AMD EPYC).", "Together these used 18 vCPU-hours.", "These runs were for 3 cuts of its faces together."]}}